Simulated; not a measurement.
{"material": "amorphous Ge₂As₃Se₅", "nominal_atomic_percent": {"As": 30.0, "Ge": 20.0, "Se": 50.0}, "how_its_cells_were_made": "A learned potential (a NEP) cooled 6 melts of about 100 atoms (starting temperature 1200 K) at 0.7 K/ps, under 0.3 GPa, and another, PET-MAD, annealed them. VASP, in r²SCAN+rVV10 without spin, then relaxed each glass's atoms and volume at 0 K. The melts were cooled under a load, which was chosen to bring six trial glasses near their measured densities. So fast a quench leaves more disorder than a real glass has, and the composition may really crystallise or unmix.", "cells": 6, "density": {"method": "The volume that VASP's r²SCAN+rVV10 gave after the learned potential's quench.", "known_error": "It was about 4% under the measured density in 32 chalcogenide glasses and films.", "g_per_cm3": 4.37}, "thermal_conductivity": {"method": "Calculated by the harmonic theory of Allen and Feldman, in r²SCAN+rVV10 without spin, by our plane-wave PAW DFT code. That relaxed each cell's atoms again at its volume, to 0.003 eV/Å, and found its force constants by perturbation theory, at 300 eV and Γ. They were interpolated to 4×4×4 wavevectors, with the long-ranged forces of the Born charges. Those forces are left out in cells 3 and 5, and the levels there are smeared by 0.05 eV. A mode's diffusivity sums its couplings to the others by the heat flux, and we gave that sum's delta function a Gaussian's standard deviation of 0.41 to 0.43 meV, which is four spacings of the lower half of the modes. The modes have Bose–Einstein statistics, and the structure is frozen at every temperature. Anharmonicity, the long free paths of sound waves, any electrons' heat and a film's interfaces are left out.", "known_error": "It usually reads low, and it failed its check on changes. For about 35 chalcogenide glasses and films at room temperature, it gave a median of about 0.75 of the measured value, and 0.6 to 1.15 for eight in ten. Most bulk selenides read about 0.7, as did Ge₂Sb₂Te₅, the best-measured film, while one laboratory's films and two Te-rich glasses mostly read high. It followed the changes among bulk Ge–Ga–Se glasses, but among like tellurides it did worse than assuming none. Other temperatures are unchecked, and many such glasses soften or crystallise below 600 K.", "numerical_tests": "In tests on about ten chalcogenide cells, another k-point moved the value at 300 K by up to 4%, and the recommended 500 eV by about 1% at most. Leaving out the Born charges' forces lowered it by 2 to 6%. VASP's force constants, with our own sum, gave 7% more in one cell. Twice the atoms moved GeSe₂'s by −1 ± 3%.", "at_300_k_w_per_m_k": 0.152, "its_standard_error_over_the_cells": 0.003, "by_cell_at_300_k_w_per_m_k": {"1": 0.147, "2": 0.144, "3": 0.157, "4": 0.15, "5": 0.149, "6": 0.163}, "thermal_diffusivity_at_300_k_mm2_per_s": 0.113, "by_temperature_w_per_m_k": {"100 K": 0.136, "150 K": 0.145, "200 K": 0.148, "250 K": 0.15, "300 K": 0.152, "400 K": 0.153, "500 K": 0.153, "600 K": 0.154}, "notes_on_the_results": {"cautions": ["Cell 2: It had an imaginary mode of 4.8 cm⁻¹ at Γ, and was pushed along that and relaxed again.", "Cell 3: Its response to a field was very uneven, or off by over 10% by the program's estimate, so it was run again without the field.", "Cell 5: Its response to a field was very uneven, or off by over 10% by the program's estimate, so it was run again without the field."]}}, "minimum_thermal_conductivity": {"method": "Cahill and Pohl's formula, for comparison, with the speeds of sound from Voigt's averages of VASP's r²SCAN+rVV10 elastic constants. For those a learned potential proposed how the ions follow a strain.", "known_error": "It reads high. For about 35 chalcogenides, the value at 300 K was a median 1.3 times the measured one, and 1.1 to 2.1 for eight in ten. Such cells' Young's moduli average about 14% under the measured ones, so the speeds are probably a little low.", "longitudinal_and_transverse_speeds_km_per_s": [2.35, 1.3], "at_300_k_w_per_m_k": 0.29, "at_high_temperature_w_per_m_k": 0.29}, "thermodynamics": {"method": "Our harmonic sums over the same r²SCAN+rVV10 modes of our DFT code, at constant volume.", "known_error": "They weren't checked against measurements. They leave out anharmonicity, expansion, the glass transition and the configurational entropy.", "heat_capacity_j_per_g_k": {"100 K": 0.219, "150 K": 0.266, "200 K": 0.289, "250 K": 0.301, "300 K": 0.308, "400 K": 0.316, "500 K": 0.319, "600 K": 0.321}, "vibrational_entropy_at_300_k_j_per_k_and_mole_of_atoms": 39.8, "zero_point_energy_mev_per_atom": 28.0}, "vibrations": {"method": "Our sums over the same harmonic r²SCAN+rVV10 modes and Allen–Feldman diffusivities of our DFT code, with the cells pooled. A participation ratio is 1 where all atoms share a mode's energy equally.", "known_error": "They weren't checked against measurements. In four cells of various glasses, VASP's wavenumbers agreed within about 5 cm⁻¹ (root mean square). So small a cell describes the lowest band poorly, and overstates a localised mode's participation ratio.", "columns": ["per cent of the modes", "their mean diffusivity in mm²/s", "per cent of the conductivity at 300 K", "their mean participation ratio at Γ", "per cent of the infrared intensity at Γ, by the Born charges of cells 1, 2, 4 and 6"], "by_wavenumber_per_cm": {"0 to 20": [2.2, 0.49, 10.0, 0.41, 0.2], "20 to 40": [7.7, 0.302, 21.9, 0.46, 0.6], "40 to 60": [9.5, 0.226, 20.1, 0.45, 1.4], "60 to 80": [10.4, 0.173, 16.7, 0.45, 2.4], "80 to 100": [9.9, 0.13, 12.0, 0.43, 3.7], "100 to 120": [8.0, 0.093, 6.8, 0.41, 4.2], "120 to 140": [5.7, 0.062, 3.2, 0.3, 2.3], "140 to 160": [2.7, 0.026, 0.6, 0.15, 2.5], "160 to 180": [2.2, 0.013, 0.3, 0.08, 3.9], "180 to 200": [4.7, 0.018, 0.7, 0.13, 5.5], "200 to 220": [4.8, 0.015, 0.6, 0.1, 11.2], "220 to 240": [7.4, 0.023, 1.4, 0.14, 18.0], "240 to 260": [9.4, 0.034, 2.6, 0.2, 17.7], "260 to 280": [7.2, 0.029, 1.7, 0.17, 12.6], "280 to 300": [5.2, 0.022, 0.9, 0.11, 8.3], "300 to 320": [2.5, 0.013, 0.3, 0.06, 5.0], "320 to 340": [0.3, 0.005, 0.0, 0.03, 0.7]}}, "dielectric_response": {"method": "Perturbation theory in r²SCAN+rVV10 by our DFT code, on one shifted k-point, with the ions' part from the harmonic modes at Γ. One soft mode can dominate that part in a cell, so these are medians over cells 1, 2, 4 and 6.", "known_error": "These weren't checked against measurements, and defect levels in a quenched cell's gap can inflate them. In 99 chalcogenide cells the electronic constant was a median 6% above that of a method in VASP, and the static one 9%. In cells 1, 4 and 6, the program warned that the k-points may be too few for this response.", "electronic_dielectric_constant": 8.2, "static_dielectric_constant": 11.7, "mean_born_charges_e": {"As": 0.74, "Ge": 2.24, "Se": -1.33}}, "run_times": ["melt and quench on a learned NEP in LAMMPS, and an anneal on PET-MAD-S 1.6, 6 runs (100 atoms): 917 to 1,012 s each on 4 vCPUs (Intel Xeon).", "r²SCAN+rVV10 relaxation, perturbation theory with a field and Allen–Feldman sums in our DFT code, 6 runs (100 atoms): 716 to 2,203 s each on 16 vCPUs (AMD EPYC).", "r²SCAN+rVV10 relaxation, perturbation theory and Allen–Feldman sums in our DFT code, 2 runs (100 atoms): 821 to 964 s each on 16 vCPUs (AMD EPYC)."]}